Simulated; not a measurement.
{"material": "amorphous SiO₂/largely crystalline HfO₂ with an oxide layer of 75% Zr and 25% Hg", "family": "dipole layers between amorphous silica and largely crystalline hafnia", "design": {"dopant": "Zr", "codopant": "Hg", "share": 25}, "added_cations_1e14_per_cm2": {"Hg": 1.81, "Zr": 5.44}, "method": "Learned potentials made this structure. NEP89 quenched the two films, and PET-MAD relaxed them, and then, with every mass set to 25 u, melted the middle of the stack at 5000 K, held it at 3200 K for 4.5 ps, cooled it to 1400 K in 9 ps and then to 100 K, and relaxed it. r²SCAN at 500 eV (PAW, Γ point, dipole correction) then relaxed it for up to 12 steps, towards 0.12 eV/Å. Atoms tagged 0 stayed where the potentials put them, and those tagged 2 moved as one body. The undoped stacks' and crystalline oxides' values were calculated beforehand in the DFT code, with the same PAW files. A threshold shift is the vacuum step of a blank, which is the same stack with a layer of HfO₂, less this stack's.", "check_against_measurements": "This method missed its check: for six elements, differences between mean shifts were 0.32 V off, where 0.25 was allowed and predicting no change gives 0.44. That supports a large change's direction, and not its size. The other quantities are unchecked. No measured shift was compared for Hg. No measured shift was compared for Zr.", "limits": "There is no silicon channel, gate metal or fixed charge, and the layer was put at the interface by hand. The potentials have no explicit long-range electrostatics. PET-MAD's energies favour large dipoles more than r²SCAN's do, so it probably exaggerates differences between layers. The slab's free faces can set its gap. The melt's height is fixed by an assumed volume for each oxide, which the added thickness mostly repeats.", "note": "This is one small glass. Its step scatters from glass to glass by 0.6 to 1.2 V, depending on the layer, so only the mean of many is a prediction. A state's shares are as the DFT code divides it among the atoms, and another division would give other shares.", "zero_of_the_shifts": "The blank only adds HfO₂ to HfO₂, which should shift nothing, yet its vacuum step lies 0.26 ± 0.05 V from that of the stack with no layer, for an unknown cause. So the zero of these shifts is unsure by about that much, and those from the blank were mostly more negative than the measured ones.", "threshold_shift_of_all_cells_V": {"mean": -0.465, "standard_error": 0.078, "cells": 104, "mean_from_the_stack_with_no_layer": -0.166}, "r2SCAN": {"vacuum_step_hafnia_less_silica_eV": -0.967, "slab_gap_eV": 3.22, "highest_filled_state_shares": {"O": 0.95, "Si": 0.0, "Hf": 0.04, "Zr": 0.0, "Hg": 0.0}, "lowest_empty_state_shares": {"O": 0.49, "Si": 0.05, "Hf": 0.0, "Zr": 0.06, "Hg": 0.39}, "threshold_shift_V": -0.299, "largest_force_left_eV_per_angstrom": 0.079, "dopants": {"Hg": {"effective_coordination_number": 2.21, "oxygen_bond_angstrom": 2.053, "share_of_its_oxygens_on_Si": 1.0, "share_of_its_oxygens_on_Hf": 0.0}, "Zr": {"effective_coordination_number": 5.3, "oxygen_bond_angstrom": 2.084, "share_of_its_oxygens_on_Si": 0.41, "share_of_its_oxygens_on_Hf": 0.67}}, "Si_O_Si_bridges": 41, "oxygens_on_one_Si": 14, "O_O_bonds": 0}, "structure_from_the_learned_potentials": {"cell_angstrom": [10.5, 10.5, 29.0], "elements": "O O Si O O O O O O Si Si O Si Si Si O O O Si O O O Si O O O Si Si O O Si O O O Si O Si O O Si O O O O O Si O Si O Si Si O O Si Si Si O O O O O Si O O O O Si Si O O O O Hf O O Hf Hf O O Hf O O O Hf O O O O O O O O O Hf O O O Hf Hf O O Hf O Hf O O Hf O Hf O Hf O O O Hf O Hf Hf O O O O O Hf Hf O Hf Hf Hf Hf O O O O O O Hf O O O O Hf O O O O Zr O O O O O O O Zr O O Hg Zr O O Hg Zr O Zr Zr", "tags": "0111101110000010111110111110000101101110001000100110001101101110110101012112212111112221121122221122211112222121211112222211211211111122112222221111111111111111111111", "positions_angstrom": [[4.499, 5.243, 7.974], [4.062, 10.234, 12.079], [5.635, 8.735, 15.076], [7.103, 7.474, 18.077], [2.524, 6.427, 12.696], [5.368, 9.921, 7.804], [3.786, 2.372, 17.593], [8.647, 0.272, 10.369], [8.135, 8.27, 9.479], [0.792, 3.009, 8.625], [7.914, 2.068, 6.35], [8.447, 5.785, 8.484], [2.76, 0.124, 5.61], [0.438, 2.083, 5.84], [7.795, 6.679, 9.66], [2.792, 8.955, 5.196], [1.784, 2.712, 16.112], [6.175, 6.482, 9.63], [8.915, 7.158, 12.372], [8.42, 6.234, 11.098], [1.942, 8.987, 13.107], [0.823, 3.657, 5.455], [4.672, 9.256, 10.935], [5.849, 1.311, 9.783], [6.257, 9.508, 10.756], [7.749, 2.714, 10.807], [3.357, 9.698, 13.441], [3.788, 9.513, 7.997], [1.086, 4.467, 7.906], [6.609, 2.054, 5.345], [2.963, 7.455, 6.027], [3.787, 5.568, 10.474], [4.731, 3.863, 5.72], [4.256, 8.588, 14.238], [5.035, 5.332, 9.468], [4.02, 1.155, 5.191], [3.927, 6.325, 11.905], [8.394, 8.68, 12.055], [5.508, 2.838, 12.115], [8.201, 5.135, 7.026], [9.337, 1.757, 5.597], [6.716, 5.608, 6.458], [9.883, 2.029, 12.03], [8.079, 3.522, 7.054], [2.84, 0.066, 7.229], [6.01, 0.874, 8.22], [5.732, 3.924, 9.763], [5.057, 2.26, 5.878], [9.622, 5.495, 6.256], [9.106, 1.838, 10.609], [6.157, 2.663, 10.622], [3.342, 8.028, 7.504], [1.396, 0.926, 5.15], [5.08, 5.308, 6.445], [1.372, 7.453, 13.279], [0.874, 3.029, 14.726], [7.493, 1.018, 7.541], [3.364, 0.462, 14.416], [4.503, 7.78, 11.57], [1.676, 6.366, 6.044], [2.029, 2.798, 9.649], [5.473, 3.987, 13.295], [9.912, 2.625, 9.445], [4.261, 6.503, 5.647], [3.727, 9.464, 9.629], [5.722, 1.867, 16.051], [0.707, 5.04, 6.394], [7.873, 9.361, 10.677], [0.707, 1.94, 7.422], [5.02, 5.456, 12.754], [5.08, 1.998, 7.49], [8.987, 7.177, 16.259], [9.068, 4.716, 22.311], [5.65, 10.225, 20.202], [7.31, 10.032, 18.223], [3.816, 2.129, 23.417], [7.316, 2.13, 23.419], [0.073, 9.967, 18.377], [5.565, 6.078, 23.792], [1.962, 9.04, 18.392], [1.94, 10.249, 20.142], [5.504, 7.488, 20.037], [5.493, 9.464, 16.55], [9.0, 8.441, 17.829], [0.312, 8.853, 22.035], [9.069, 3.274, 23.841], [3.816, 8.852, 22.032], [1.852, 10.098, 16.606], [6.755, 9.759, 14.529], [3.82, 6.13, 21.833], [7.601, 2.089, 17.756], [1.08, 7.206, 14.833], [7.31, 8.851, 22.034], [9.061, 9.965, 22.318], [7.314, 6.132, 21.833], [9.062, 0.83, 23.791], [2.124, 4.92, 20.022], [0.387, 6.313, 19.653], [5.564, 9.968, 22.322], [7.321, 3.602, 22.025], [2.065, 3.271, 23.835], [0.17, 1.01, 19.764], [10.2, 1.913, 14.908], [5.796, 3.221, 17.73], [9.149, 4.972, 20.104], [0.316, 6.132, 21.832], [5.569, 4.718, 22.31], [5.565, 0.833, 23.798], [0.313, 7.375, 23.422], [9.011, 10.305, 20.267], [3.815, 7.376, 23.421], [2.133, 7.478, 19.795], [9.06, 8.52, 23.846], [5.538, 5.041, 20.297], [9.05, 3.67, 18.387], [0.526, 7.476, 17.795], [7.245, 6.187, 19.722], [0.314, 2.129, 23.415], [2.064, 6.076, 23.788], [3.818, 3.6, 22.023], [2.064, 0.83, 23.788], [0.312, 0.881, 21.832], [5.572, 2.166, 19.507], [7.4, 1.01, 19.73], [7.311, 7.376, 23.422], [5.815, 4.816, 16.344], [2.225, 3.737, 18.17], [2.064, 9.963, 22.316], [5.561, 8.872, 18.6], [3.889, 6.229, 19.767], [3.804, 10.014, 18.483], [9.007, 2.307, 19.955], [9.018, 10.126, 16.294], [2.095, 2.24, 19.58], [3.822, 0.881, 21.834], [2.064, 8.519, 23.844], [3.803, 1.098, 19.687], [4.073, 4.787, 18.228], [7.312, 0.882, 21.835], [0.316, 3.601, 22.021], [5.561, 8.523, 23.85], [2.068, 4.715, 22.31], [9.065, 6.078, 23.79], [5.567, 3.276, 23.836], [0.041, 7.227, 12.391], [2.329, 5.324, 16.496], [7.076, 0.337, 16.279], [0.352, 4.815, 18.125], [0.328, 4.52, 14.618], [8.333, 6.513, 13.725], [0.027, 2.112, 17.944], [4.009, 7.433, 17.857], [6.97, 4.146, 13.982], [1.995, 2.65, 13.622], [4.195, 6.002, 16.47], [7.215, 4.549, 18.507], [5.874, 7.151, 15.403], [8.601, 3.097, 13.254], [7.557, 5.819, 15.456], [9.142, 7.425, 19.597], [4.379, 3.585, 14.399], [1.918, 2.712, 11.62], [0.252, 5.937, 16.139], [8.889, 4.633, 16.418], [3.688, 2.049, 15.438], [0.245, 0.677, 16.494]]}, "structure_after_r2SCAN": {"cell_angstrom": [10.5, 10.5, 29.0], "elements": "O O Si O O O O O O Si Si O Si Si Si O O O Si O O O Si O O O Si Si O O Si O O O Si O Si O O Si O O O O O Si O Si O Si Si O O Si Si Si O O O O O Si O O O O Si Si O O O O Hf O O Hf Hf O O Hf O O O Hf O O O O O O O O O Hf O O O Hf Hf O O Hf O Hf O O Hf O Hf O Hf O O O Hf O Hf Hf O O O O O Hf Hf O Hf Hf Hf Hf O O O O O O Hf O O O O Hf O O O O Zr O O O O O O O Zr O O Hg Zr O O Hg Zr O Zr Zr", "tags": "0111101110000010111110111110000101101110001000100110001101101110110101012112212111112221121122221122211112222121211112222211211211111122112222221111111111111111111111", "positions_angstrom": [[4.499, 5.243, 7.974], [4.098, 10.257, 12.077], [5.679, 8.735, 15.045], [7.151, 7.491, 18.061], [2.582, 6.435, 12.696], [5.368, 9.921, 7.804], [3.837, 2.422, 17.532], [8.676, 0.277, 10.353], [8.15, 8.277, 9.472], [0.792, 3.009, 8.625], [7.914, 2.068, 6.35], [8.447, 5.785, 8.484], [2.76, 0.124, 5.61], [0.438, 2.083, 5.84], [7.815, 6.689, 9.66], [2.792, 8.955, 5.196], [1.816, 2.695, 16.085], [6.195, 6.49, 9.629], [8.968, 7.165, 12.358], [8.461, 6.247, 11.086], [1.986, 8.994, 13.087], [0.823, 3.657, 5.455], [4.7, 9.28, 10.929], [5.838, 1.318, 9.781], [6.289, 9.526, 10.755], [7.755, 2.693, 10.818], [3.394, 9.713, 13.439], [3.788, 9.513, 7.997], [1.086, 4.467, 7.906], [6.609, 2.054, 5.345], [2.963, 7.455, 6.027], [3.825, 5.557, 10.478], [4.731, 3.863, 5.72], [4.3, 8.595, 14.211], [5.065, 5.333, 9.459], [4.02, 1.155, 5.191], [3.974, 6.344, 11.892], [8.446, 8.686, 12.041], [5.505, 2.879, 12.093], [8.201, 5.135, 7.026], [9.337, 1.757, 5.597], [6.716, 5.608, 6.458], [9.923, 2.04, 12.005], [8.079, 3.522, 7.054], [2.84, 0.066, 7.229], [6.01, 0.874, 8.22], [5.788, 3.933, 9.727], [5.057, 2.26, 5.878], [9.622, 5.495, 6.256], [9.123, 1.843, 10.602], [6.169, 2.673, 10.61], [3.342, 8.028, 7.504], [1.396, 0.926, 5.15], [5.08, 5.308, 6.445], [1.422, 7.46, 13.263], [0.919, 3.013, 14.699], [7.493, 1.018, 7.541], [3.396, 0.461, 14.43], [4.532, 7.798, 11.54], [1.676, 6.366, 6.044], [2.028, 2.763, 9.635], [5.51, 4.029, 13.272], [9.904, 2.648, 9.431], [4.261, 6.503, 5.647], [3.738, 9.483, 9.63], [5.76, 1.879, 16.001], [0.707, 5.04, 6.394], [7.904, 9.368, 10.671], [0.707, 1.94, 7.422], [5.098, 5.507, 12.731], [5.08, 1.998, 7.49], [9.032, 7.153, 16.253], [9.103, 4.751, 22.279], [5.68, 10.255, 20.169], [7.336, 10.056, 18.188], [3.851, 2.165, 23.384], [7.351, 2.166, 23.386], [0.125, 9.954, 18.352], [5.6, 6.114, 23.759], [2.012, 9.037, 18.356], [1.991, 10.272, 20.108], [5.539, 7.518, 20.009], [5.539, 9.464, 16.514], [9.051, 8.44, 17.802], [0.347, 8.888, 22.003], [9.104, 3.309, 23.808], [3.851, 8.887, 22.0], [1.873, 10.061, 16.561], [6.799, 9.759, 14.497], [3.855, 6.166, 21.801], [7.635, 2.108, 17.722], [1.127, 7.204, 14.813], [7.346, 8.886, 22.001], [9.096, 10.0, 22.286], [7.349, 6.167, 21.801], [9.097, 0.866, 23.759], [2.169, 4.936, 19.986], [0.43, 6.317, 19.618], [5.599, 10.004, 22.289], [7.356, 3.637, 21.993], [2.1, 3.307, 23.802], [0.205, 1.009, 19.722], [10.247, 1.892, 14.852], [5.847, 3.238, 17.694], [9.198, 4.99, 20.07], [0.352, 6.168, 21.799], [5.604, 4.754, 22.278], [5.6, 0.869, 23.765], [0.348, 7.41, 23.389], [9.038, 10.318, 20.223], [3.85, 7.412, 23.389], [2.169, 7.491, 19.774], [9.095, 8.555, 23.813], [5.577, 5.062, 20.259], [9.093, 3.668, 18.355], [0.572, 7.464, 17.769], [7.289, 6.2, 19.69], [0.35, 2.164, 23.383], [2.099, 6.112, 23.755], [3.854, 3.636, 21.991], [2.1, 0.865, 23.756], [0.347, 0.917, 21.8], [5.603, 2.184, 19.463], [7.434, 1.036, 19.698], [7.346, 7.411, 23.39], [5.872, 4.834, 16.321], [2.288, 3.767, 18.14], [2.099, 9.999, 22.284], [5.601, 8.893, 18.571], [3.935, 6.256, 19.736], [3.844, 10.036, 18.444], [9.042, 2.324, 19.932], [9.051, 10.112, 16.265], [2.128, 2.248, 19.509], [3.857, 0.917, 21.802], [2.099, 8.554, 23.812], [3.839, 1.109, 19.659], [4.125, 4.819, 18.194], [7.347, 0.917, 21.802], [0.352, 3.637, 21.989], [5.596, 8.558, 23.818], [2.103, 4.751, 22.278], [9.1, 6.114, 23.757], [5.602, 3.311, 23.804], [0.094, 7.227, 12.368], [2.377, 5.331, 16.464], [7.12, 0.349, 16.24], [0.397, 4.799, 18.087], [0.381, 4.506, 14.59], [8.397, 6.513, 13.709], [0.021, 2.073, 17.9], [4.043, 7.45, 17.827], [7.01, 4.155, 13.951], [2.059, 2.636, 13.608], [4.239, 6.016, 16.437], [7.268, 4.562, 18.481], [5.925, 7.157, 15.375], [8.671, 3.13, 13.253], [7.602, 5.807, 15.434], [9.193, 7.438, 19.568], [4.412, 3.659, 14.383], [1.958, 2.704, 11.609], [0.295, 5.927, 16.107], [8.926, 4.603, 16.363], [3.738, 2.087, 15.393], [0.278, 0.654, 16.445]]}, "run_times": ["melt and quench of 2 cells with the learned potential PET-MAD, 64 runs (166 atoms): 2,075 to 6,027 s each on 4 vCPUs (AMD EPYC, Intel Xeon).", "r²SCAN relaxation, 120 runs (166 atoms): 161 to 1,134 s each on 16 vCPUs (AMD EPYC, Intel Xeon).", "HSE06 single point, 3 runs (166 atoms): 475 to 554 s each on 16 vCPUs (AMD EPYC)."]}